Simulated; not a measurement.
{"formula": "WSe2", "space_group": "P6_3/mmc", "property": "a dopant's or impurity's charge states, levels and formation energy", "of": {"defect": "Ce on W's site"}, "series": ["Guests on W's site in WSe2 (P6_3/mmc)", "Ce on W's site in different crystals"], "results": {"r²SCAN+rVV10": {"method": {"name": "r²SCAN+rVV10 supercell at one k-point, searched from several starting structures in PBEsol, corrected for its size, and set against HSE06's band edges, with the energies of the states that are stable or nearly so from a larger supercell of 114 atoms at four k-points", "program": "VASP 6.6.1 for the supercells and the alignment of the band edges, and our DFT code for the host's permittivities, gap in HSE06 and competing phases, with our own scripts for the search, the relaxations and the size correction", "known_error": "Levels of a 4f shell weren't checked against measurement. In r²SCAN, Eu's lay 1.1 and 2.9 eV nearer the valence band, in two crystals, than an empirical model of spectra puts them. Formation energies were checked only for 8 interstitial 3d metals in Si, and were 0.43 eV (16%) from measured ones on average, and mostly too low.", "formation_energies": "They are VASP's, all raised by 0.03 eV, which is our DFT code's difference from it on single points at a charge of −2, each with its own elements. That is because VASP's PAW files here are lighter."}, "values": {"host_band_gap_in_HSE06_eV": 1.5, "stable_charges": [0, -1, -2], "transition_levels": [{"charges": "0/-1", "above_valence_band_eV": 0.25, "below_conduction_band_eV": 1.26}, {"charges": "-1/-2", "above_valence_band_eV": 0.68, "below_conduction_band_eV": 0.83}], "formation_energy_with_fermi_level_at_valence_band_top_eV": {"+1": 0.21, "0": 0.02, "-1": 0.26, "-2": 0.94}, "formation_energy_with_fermi_level_in_mid_gap_eV": -0.56, "growth_for_these_energies": {"chemical_potentials_from_elements_at_0_K_eV": {"Ce": 0.0, "W": 0.0}}, "unpaired_electrons": {"0": null, "-1": 1, "-2": 0}, "capture_of_a_carrier": {"check_of_the_relaxation_energy": {"method": "r²SCAN+rVV10 in VASP, on its own structures, corrected for each cell's size", "in_the_first_supercell_at_one_k_point_eV": 0.05, "in_114_atoms_with_four_k_points_eV": 0.02}, "charge_before": -1, "captures": "electron", "zero_phonon_line_eV": 0.83, "relaxation_energy_eV": 0.05, "mean_phonon_energy_meV": null, "huang_rhys_factor": null, "classical_barrier_to_nonradiative_capture_eV": null, "emission_peak_if_radiative_eV": 0.77, "emission_width_at_300_K_eV": 0.12}}, "bader_charges": {"method": "Bader's partition of r²SCAN+rVV10's density in our DFT code, on VASP's structures and spins, in units of e. They are usually much smaller than formal charges.", "by_the_cell's_charge": {"0": {"guest": 1.57, "atom_that_it_replaces": 1.18, "nearest_neighbours": [{"element": "Se", "count": 6, "mean_charge": -0.66, "in_the_perfect_crystal": -0.59}]}, "−1": {"guest": 1.52, "atom_that_it_replaces": 1.18, "nearest_neighbours": [{"element": "Se", "count": 6, "mean_charge": -0.69, "in_the_perfect_crystal": -0.59}]}, "−2": {"guest": 1.49, "atom_that_it_replaces": 1.18, "nearest_neighbours": [{"element": "Se", "count": 6, "mean_charge": -0.72, "in_the_perfect_crystal": -0.59}]}}}, "second_code": {"method": "Our DFT code repeated the stable states in r²SCAN+rVV10 as single points on VASP's structures and spins, with its own PAW files and its own energies of the elements. It then searched each for a lower electronic state, with the spin free and the atoms held. The structures, the band edges, any change in a larger supercell and any hydrogen-like estimate are taken from the first calculation, so those aren't checked.", "levels_above_valence_band": {"(0/−1)": {"VASP_eV": 0.25, "dft_eV": 0.25, "difference_as_percent_of_the_gap": 0.0}, "(−1/−2)": {"VASP_eV": 0.68, "dft_eV": 0.68, "difference_as_percent_of_the_gap": 0.2}}, "formation_energy_from_the_elements_in_mid_gap": {"VASP_eV": -0.59, "dft_eV": -0.56, "difference_as_percent": 4.6}, "search_by_charge": {"0": "It found no state more than 0.05 eV lower.", "−1": "It found no state more than 0.05 eV lower.", "−2": "It found no state more than 0.05 eV lower."}}, "g0w0": {"method": "Our DFT code ran G₀W₀ from r²SCAN, without spin–orbit coupling, on the host's own cell, with a k-mesh of 5×5×2, and on the defect's closed shells, with the supercell's 54 sites and one k-point. A closed shell's quasiparticle gives the level with the atoms held, and our own code corrects that for the cell's size, taking its charge as a point. It also adds the change that treating the layers as dielectric slabs makes to r²SCAN+rVV10's level in that cell. VASP's energy of the relaxation that follows is added where an electron leaves, and subtracted where one arrives. A level that takes several electrons at once is the mean of its steps. These levels weren't converged in the cell's size or checked against measurements, and a d or f level can depend strongly on the functional from which G₀W₀ starts.", "host's_gap_eV": 1.48, "levels": {"(−1/−2)": {"r²SCAN+rVV10's_level_as_percent_of_HSE06's_gap": 45, "G₀W₀'s_level_above_its_valence_band_eV": 0.7, "as_percent_of_its_gap": 47, "steps": [{"from_charge": -2, "to_charge": -1, "G₀W₀'s_level_with_the_atoms_held_eV": 0.62, "r²SCAN+rVV10's_relaxation_energy_eV": 0.04, "change_in_a_larger_supercell_eV": 0.04}]}}}}, "HSE06": {"method": {"name": "HSE06 supercell at one k-point, with the atoms relaxed from where r²SCAN+rVV10 left them after a search in PBEsol, and corrected for its size, with r²SCAN+rVV10's changes of energy in a larger supercell of 114 atoms at four k-points", "program": "Our DFT code, after the semilocal runs in VASP 6.6.1, with our own scripts for the search, the relaxations and the size correction", "known_error": "Levels of a 4f shell weren't checked against measurement. In r²SCAN, Eu's lay 1.1 and 2.9 eV nearer the valence band, in two crystals, than an empirical model of spectra puts them."}, "values": {"host_band_gap_eV": 1.51, "stable_charges": [0, -1, -2], "transition_levels": [{"charges": "0/-1", "above_valence_band_eV": 0.13, "below_conduction_band_eV": 1.38}, {"charges": "-1/-2", "above_valence_band_eV": 0.56, "below_conduction_band_eV": 0.95}], "capture_of_a_carrier": {"check_of_the_relaxation_energy": {"method": "r²SCAN+rVV10 in VASP, on its own structures, corrected for each cell's size", "in_the_first_supercell_at_one_k_point_eV": 0.05, "in_114_atoms_with_four_k_points_eV": 0.02}, "charge_before": -1, "captures": "electron", "zero_phonon_line_eV": 0.95, "relaxation_energy_eV": 0.06, "mean_phonon_energy_meV": null, "huang_rhys_factor": null, "classical_barrier_to_nonradiative_capture_eV": null, "emission_peak_if_radiative_eV": 0.89, "emission_width_at_300_K_eV": 0.13}}}, "DD-RSH-CAM": {"method": {"name": "DD-RSH-CAM supercell at one k-point, with the atoms relaxed from where r²SCAN+rVV10 left them after a search in PBEsol, and corrected for its size, with r²SCAN+rVV10's changes of energy in a larger supercell of 114 atoms at four k-points", "program": "Our DFT code, after the semilocal runs in VASP 6.6.1, with our own scripts for the search, the relaxations and the size correction", "known_error": "Levels of a 4f shell weren't checked against measurement. In r²SCAN, Eu's lay 1.1 and 2.9 eV nearer the valence band, in two crystals, than an empirical model of spectra puts them."}, "values": {"host_band_gap_eV": 1.51, "stable_charges": [0, -1, -2], "transition_levels": [{"charges": "0/-1", "above_valence_band_eV": 0.15, "below_conduction_band_eV": 1.36}, {"charges": "-1/-2", "above_valence_band_eV": 0.57, "below_conduction_band_eV": 0.94}], "capture_of_a_carrier": {"check_of_the_relaxation_energy": {"method": "r²SCAN+rVV10 in VASP, on its own structures, corrected for each cell's size", "in_the_first_supercell_at_one_k_point_eV": 0.05, "in_114_atoms_with_four_k_points_eV": 0.02}, "charge_before": -1, "captures": "electron", "zero_phonon_line_eV": 0.94, "relaxation_energy_eV": 0.05, "mean_phonon_energy_meV": null, "huang_rhys_factor": null, "classical_barrier_to_nonradiative_capture_eV": null, "emission_peak_if_radiative_eV": 0.89, "emission_width_at_300_K_eV": 0.13}}}}, "formation_energy_from_the_elements_in_mid_gap": {"about": "The guest comes from its element at 0 K, and any atom that it replaces returns to its own, so no compound limits their chemical potentials. The Fermi level is in the middle of HSE06's gap, and each method has its own lowest charge there. The elements have r²SCAN's structures and magnetic orders in each method, but for weak moments and moves worth under 0.05 eV, and any change that r²SCAN found in a larger supercell is added in each. Unless it's noted otherwise, the r²SCAN and rev-vdW-DF2 values are VASP's, shifted by our DFT code's difference from it on single points in r²SCAN. The HSE06 value comes from the same code and supercells as its levels, with no dispersion forces. The rev-vdW-DF2 value comes from single points in VASP on r²SCAN's structures and spins, at each charge within 0.5 eV of the lowest in r²SCAN. HSE06's and rev-vdW-DF2's formation energies haven't been checked against measurements. HSE06's value rests on elemental Ce and W, and a hybrid is poorly suited to a metal with partly filled d bands.", "r²SCAN+rVV10": {"program": "VASP, shifted towards our DFT code", "charge": -2, "energy_eV": -0.56}, "HSE06": {"program": "our DFT code", "charge": -2, "energy_eV": -1.02, "by_charge_with_fermi_level_at_valence_band_top_eV": {"0": -0.2, "−1": -0.07, "−2": 0.49}}, "rev-vdW-DF2": {"program": "VASP, shifted towards our DFT code", "charge": -2, "energy_eV": -0.28}, "agreement": {"on_the_sign": "they agree", "spread_eV": 0.74, "spread_as_percent_of_the_mean_size": 119}}, "explaining_quantities": {"about": "These are for the first supercell, and the charges that came out stable, except those whose energy is only an estimate. Each functional relaxes from the last one's structure, and stops once it's predicted to gain under 8 meV more (16 in r²SCAN, after its first step), so distances may be a few hundredths of an Å off its own minimum, or still the last one's. One k-point can split bonds that should be equal, by as much as 6% for a soft centre in a narrow gap, and so a splitting of that size doesn't show a real distortion. A guest's move off its site may be false too. Orbitals are Kohn–Sham ones at the supercell's one k-point, which misses the band edges, and count from that functional's own valence-band top with no correction for the cell's charge, so they aren't transition levels. The nearest atoms needn't all be bonded.", "host_band_edges_on_r²SCAN+rVV10's_structure_with_the_mean_potentials_aligned": {"r²SCAN+rVV10": {"valence_band_top_eV": 0.0, "conduction_band_bottom_eV": 1.12}, "HSE06": {"valence_band_top_eV": -0.2, "conduction_band_bottom_eV": 1.3}}, "host_static_permittivity_in_r²SCAN_principal_values": [6.3, 14.6, 14.6], "r²SCAN+rVV10": {"moments_and_shares": "within VASP's atomic spheres", "nearest_atoms_of_the_replaced_atom_Å": {"Se": [2.52, 2.52, 2.53, 2.53, 2.53, 2.53]}, "by_charge": {"0": {"is_settled": false, "nearest_atoms_Å": {"Se": [2.74, 2.74, 2.75, 2.75, 2.75, 2.75], "W": [3.39, 3.39, 3.39, 3.4, 3.4, 3.4]}, "guest_off_its_site_Å": 0.01, "largest_move_of_a_host_atom_Å": 0.24, "the_cell's_moment_μB": 2, "moment_on_the_guest_μB": 0.22, "highest_filled_orbital": {"eV": -0.2, "percent_on_the_guest": 4}, "lowest_empty_orbital": {"eV": 0.07, "percent_on_the_guest": 12}}, "-1": {"nearest_atoms_Å": {"Se": [2.71, 2.71, 2.72, 2.72, 2.72, 2.72], "W": [3.33, 3.34, 3.36, 3.36, 3.37, 3.38]}, "guest_off_its_site_Å": 0.02, "largest_move_of_a_host_atom_Å": 0.2, "the_cell's_moment_μB": 1, "moment_on_the_guest_μB": 0.11, "highest_filled_orbital": {"eV": 0.06, "percent_on_the_guest": 11}, "lowest_empty_orbital": {"eV": 0.31, "percent_on_the_guest": 12}}, "-2": {"no_atom_moved_in_this_functional": true, "nearest_atoms_Å": {"Se": [2.72, 2.72, 2.73, 2.73, 2.73, 2.74], "W": [3.33, 3.33, 3.34, 3.34, 3.35, 3.35]}, "guest_off_its_site_Å": 0.03, "largest_move_of_a_host_atom_Å": 0.23, "the_cell's_moment_μB": 0, "highest_filled_orbital": {"eV": 0.42, "percent_on_the_guest": 12}, "lowest_empty_orbital": {"eV": 1.47, "percent_on_the_guest": 20}}}}, "HSE06": {"moments_and_shares": "Hirshfeld's and Voronoi's, in our DFT code", "nearest_atoms_of_the_replaced_atom_Å": {"Se": [2.52, 2.52, 2.52, 2.52, 2.52, 2.52]}, "by_charge": {"0": {"nearest_atoms_Å": {"Se": [2.7, 2.7, 2.71, 2.72, 2.72, 2.72]}, "guest_off_its_site_Å": 0.0, "largest_move_of_a_host_atom_Å": 0.21, "the_cell's_moment_μB": 2, "moment_on_the_guest_μB": 0.24, "highest_filled_orbital": {"eV": -0.25, "percent_on_the_guest": 4}, "lowest_empty_orbital": {"eV": 0.34, "percent_on_the_guest": 10}}, "-1": {"nearest_atoms_Å": {"Se": [2.71, 2.72, 2.72, 2.72, 2.72, 2.72], "W": [3.33, 3.34, 3.36, 3.37, 3.37, 3.39]}, "guest_off_its_site_Å": 0.02, "largest_move_of_a_host_atom_Å": 0.22, "the_cell's_moment_μB": 1, "moment_on_the_guest_μB": 0.14, "highest_filled_orbital": {"eV": 0.0, "percent_on_the_guest": 9}, "lowest_empty_orbital": {"eV": 0.64, "percent_on_the_guest": 11}}, "-2": {"nearest_atoms_Å": {"Se": [2.7, 2.7, 2.71, 2.72, 2.72, 2.72], "W": [3.33, 3.33, 3.34, 3.34, 3.35, 3.35]}, "guest_off_its_site_Å": 0.02, "largest_move_of_a_host_atom_Å": 0.21, "the_cell's_moment_μB": 0, "highest_filled_orbital": {"eV": 0.38, "percent_on_the_guest": 11}, "lowest_empty_orbital": {"eV": 1.9, "percent_on_the_guest": 1}}}}, "DD-RSH-CAM": {"moments_and_shares": "Hirshfeld's and Voronoi's, in our DFT code", "nearest_atoms_of_the_replaced_atom_Å": {"Se": [2.52, 2.52, 2.52, 2.52, 2.52, 2.52]}, "by_charge": {"0": {"nearest_atoms_Å": {"Se": [2.7, 2.71, 2.72, 2.72, 2.72, 2.72], "W": [3.38]}, "guest_off_its_site_Å": 0.0, "largest_move_of_a_host_atom_Å": 0.21, "the_cell's_moment_μB": 2, "moment_on_the_guest_μB": 0.21, "highest_filled_orbital": {"eV": -0.23, "percent_on_the_guest": 4}, "lowest_empty_orbital": {"eV": 0.35, "percent_on_the_guest": 10}}, "-1": {"nearest_atoms_Å": {"Se": [2.72, 2.72, 2.72, 2.72, 2.72, 2.73], "W": [3.34, 3.34, 3.35, 3.36, 3.37, 3.39]}, "guest_off_its_site_Å": 0.02, "largest_move_of_a_host_atom_Å": 0.22, "the_cell's_moment_μB": 1, "moment_on_the_guest_μB": 0.12, "highest_filled_orbital": {"eV": 0.0, "percent_on_the_guest": 8}, "lowest_empty_orbital": {"eV": 0.63, "percent_on_the_guest": 10}}, "-2": {"no_atom_moved_in_this_functional": true, "nearest_atoms_Å": {"Se": [2.71, 2.71, 2.72, 2.73, 2.73, 2.73], "W": [3.33, 3.33, 3.34, 3.34, 3.35, 3.35]}, "guest_off_its_site_Å": 0.03, "largest_move_of_a_host_atom_Å": 0.23, "the_cell's_moment_μB": 0, "highest_filled_orbital": {"eV": 0.36, "percent_on_the_guest": 10}, "lowest_empty_orbital": {"eV": 1.91, "percent_on_the_guest": 1}}}}}, "structure": {"host": {"relaxed_in": "r²SCAN+rVV10", "relaxed_by": "our DFT code", "cell": {"a": 3.3, "c": 13.151}, "sites": [["W", "2c", "1/3", "2/3", 0.25], ["Se", "4f", "1/3", "2/3", 0.6234]], "starting_structure": "a measured one from the Crystallography Open Database"}, "defect_in_r²SCAN+rVV10": {"supercell_vectors_Å": [[9.9, 0.0, 0.0], [4.95, 8.574, 0.0], [0.0, 0.0, 13.151]], "the_16_nearest_atoms_from_the_guest_by_charge_Å": {"0, not settled": [["Se", -1.82, -1.05, 1.76], ["Se", -1.83, -1.05, -1.76], ["Se", 1.83, -1.06, 1.76], ["Se", 1.83, -1.06, -1.76], ["Se", 0.0, 2.12, -1.76], ["Se", 0.0, 2.12, 1.76], ["W", 1.72, -2.92, 0.0], ["W", -1.73, -2.92, 0.0], ["W", 3.39, -0.06, 0.0], ["W", -3.4, -0.04, 0.0], ["W", 1.64, 2.97, 0.0], ["W", -1.67, 2.96, 0.0], ["Se", 3.27, 1.89, -1.63], ["Se", 3.27, 1.89, 1.64], ["Se", -3.29, 1.9, 1.64], ["Se", -3.29, 1.9, -1.64]], "-1": [["Se", 1.8, -1.03, 1.75], ["Se", 1.79, -1.03, -1.76], ["Se", 0.0, 2.08, -1.75], ["Se", 0.0, 2.08, 1.75], ["Se", -1.81, -1.03, 1.75], ["Se", -1.8, -1.03, -1.75], ["W", 3.33, 0.01, -0.01], ["W", 1.66, 2.9, -0.01], ["W", -1.69, -2.9, -0.01], ["W", -3.36, 0.0, -0.01], ["W", 1.71, -2.9, -0.01], ["W", -1.66, 2.94, 0.0], ["Se", 0.01, -3.79, 1.65], ["Se", 0.01, -3.79, -1.66], ["Se", -3.28, 1.92, 1.65], ["Se", -3.28, 1.92, -1.66]], "-2": [["Se", -1.8, -1.03, 1.75], ["Se", -1.78, -1.02, -1.78], ["Se", 1.82, -1.03, 1.76], ["Se", 1.8, -1.02, -1.78], ["Se", 0.02, 2.1, 1.76], ["Se", 0.02, 2.07, -1.78], ["W", 1.69, -2.87, -0.02], ["W", -1.64, 2.9, -0.02], ["W", -1.68, -2.89, -0.02], ["W", -3.34, 0.0, -0.02], ["W", 3.35, -0.02, -0.02], ["W", 1.65, 2.91, -0.02], ["Se", 0.02, -3.79, 1.63], ["Se", -3.28, 1.92, 1.62], ["Se", 0.02, -3.79, -1.67], ["Se", -3.28, 1.92, -1.67]]}}}, "notes": {"on all the methods": ["Charges from +2 to −4 were calculated, in a supercell of 54 atoms whose images lie 9.9 Å apart. There, at one mean-value k-point, away from Γ, VASP relaxed 46 defect structures with PBEsol, and then, with r²SCAN+rVV10, the best at each charge that the defect held. A relaxation stops, often at its first step in the second functional, once it is predicted to gain under 4 meV more in the first or 8 meV in the second (16 after its first step), and that gain is counted. One that runs out of steps may have up to 50 meV left. The size correction (after Kumagai and Oba) uses a static permittivity of 6.4 to 14.6 by axis. That correction takes the crystal as uniform, and served for the search's comparisons of sites, structures and spins in PBEsol and r²SCAN+rVV10, and for relaxation energies. For the formation energies and levels it was then replaced, in each functional and supercell, by a like correction for a Gaussian charge in a stack of dielectric slabs, one for each layer, with 0.7 Å of vacuum between them and the same overall permittivities. That includes a dipole across the nearest gap between layers, whose size was matched to the far atoms' potentials. None of the tests against measurements used the slabs. Of the structures in PBEsol, 16 began from random distortions, at charges of +1, 0, −1 and −2. Where PBEsol left other forms near the best there, the lowest few were relaxed in r²SCAN+rVV10 too. That stage found no clearly lower state that is counted.", "An electron that might trap itself beside it wasn't sought.", "Only the nearest neighbours are listed, so longer bonds may be left out.", "Every value leaves out spin–orbit coupling, which in r²SCAN+rVV10 narrows the host's gap by 0.08 eV (7%).", "The host was relaxed with its symmetry kept. On a coarser k-mesh that both codes took, VASP's gap with the supercell's PAW files differs from our DFT code's in HSE06 by +0.019 eV (+1.3%), and in DD-RSH-CAM by +0.040 eV (+2.7%).", "DD-RSH-CAM's share of exact exchange comes from the electronic permittivity in r²SCAN, and wasn't made self-consistent. Fitted to the screening in the random-phase approximation on r²SCAN's bands, its inverse range is 1.36 Å⁻¹.", "The search can still miss a lower structure. In 91 settled defects of a random sample, twelve further random starting structures at each charge that they held lowered the least energy at some Fermi level by over 0.1 eV in 11, in r²SCAN's first supercell. The median of those falls was 0.4 eV (17% of the gap), and the largest 1.9 eV. Counting unstable charges too, 27 of 424 states fell by over 0.1 eV. This record's values include no such further random structures.", "To scale any error here, 0.1 eV is 6.7% of this crystal's gap in HSE06. The tests and other runs of ours that the methods' notes cite mostly used earlier builds of the programs."], "on r²SCAN+rVV10": ["Aligned by the mean electrostatic potential, HSE06's valence-band top lies 0.20 eV below r²SCAN+rVV10's, and its conduction-band bottom 0.18 eV above r²SCAN+rVV10's, whose gap is 1.12 eV with the supercell's settings. Unless it is said below, a deep level stays put while those edges move, so its depth changes by that edge's shift.", "With r²SCAN+rVV10, VASP also relaxed the states that are stable or nearly so in a larger supercell, of 114 atoms whose images lie 14.4 Å apart, and corrected them likewise. That changed their energies by −0.29 eV at +1, −0.20 eV at 0, −0.27 eV at −1 and −0.23 eV at −2. In that cell they and the perfect crystal were last relaxed with four k-points in place of one, which by itself changed their energies by up to 0.02 eV, except that a state with a trapped or a widely spread carrier kept one, and takes that change from a state without it. The results include those changes, while the structures and the relaxation that follows a capture are the first cell's. Any other charge takes the change of the nearest one that was repeated. Counting from the valence-band top, the first cell alone gave (0/−1) at 0.31 eV; (−1/−2) at 0.64 eV. A still larger cell might move the formation energy by up to as much again, either way.", "No positive state was found to be stable in the gap (though the crossing (+1/0) lies only 0.19 eV inside the valence band).", "At a charge of 0, with two unpaired electrons and 82% of the atoms' spin on six W and one Ce, it has 6 Se at 2.75 Å, where W had 6 Se at 2.53 Å. At a charge of −1, with one unpaired electron and 83% of the atoms' spin on four W and one Ce, it has 6 Se at 2.72 Å, where W had 6 Se at 2.53 Å. At a charge of −2, it has 6 Se at 2.73 Å, where W had 6 Se at 2.53 Å.", "At a charge of −1 the defect can capture an electron from the conduction-band bottom, which frees 0.83 eV. The atoms then move, by 1.3 amu^½ Å in mass-weighted distance, and give 0.05 eV to phonons, so the emission peaks at 0.77 eV. They relax too little within the cell for the phonons' energy to be told from noise, but by a classical estimate the band is 0.12 eV wide at half its height at 300 K. As it came, that energy is 20 meV, for a Huang–Rhys factor of 2.6, which is only for information. The two states' parabolas cross 2.8 eV up, which is the classical barrier to capture without light. Any error in HSE06's gap passes into these energies. This isn't the light of a transition within Ce's own d or f shells, which wasn't calculated. With so little relaxation the barrier can't be told from noise either. In our tests of an earlier version of this method in GaN, emission peaks were 0.15 to 0.9 eV too low, or 4 to 26% of its gap.", "Each layer's mean position in its plane was held, since in a supercell one defect can make whole layers slide, as it couldn't in a large crystal. Where Ce has a partly filled d or f shell, its levels are less sure, since r²SCAN misplaces such a shell. The spin isn't settled, since in the first supercell, with no unpaired electrons the charge of 0 lies only about 0.09 eV higher than with two. Spin–orbit coupling is left out, though it is strong in the f shell of Ce.", "At a charge of +2 and +1, where it isn't stable, the last carriers may be the band's own, which only so small a cell holds near the defect.", "The formation energies count from the elements at 0 K, and not from a real growth, since a compound that limits that is held out so that predictions can be checked on it. So they don't tell how readily the defect forms, and may be below zero."], "on HSE06": ["Our DFT code then relaxed the perfect cell and six of the defect's structures in HSE06, on the same lattice but without dispersion forces. The perfect cell's atoms moved by up to 0.01 Å, which gained 0.03 eV, and the defect's structures were given the same moves beforehand. The valence-band top and the gap of 1.51 eV are HSE06's by our DFT code for the crystal's own cell, whose atoms were relaxed likewise, but on a k-mesh and with its symmetry kept. That widened the gap by 0.01 eV.", "At each structure's end our DFT code searched for a lower electronic state, with the net spin free. The atoms were held in that search, so it can miss a state that is lower only once they have moved. At a charge of +2 it found a state 0.16 eV lower, with a net moment of 0.0 μB, which isn't counted, since a carrier is in a band or a wide orbital there, which gains too much by exchange with itself in so small a cell.", "With r²SCAN+rVV10, VASP also relaxed the states that are stable or nearly so in a larger supercell, of 114 atoms whose images lie 14.4 Å apart, and corrected them likewise. That changed their energies by −0.29 eV at +1, −0.20 eV at 0, −0.27 eV at −1 and −0.23 eV at −2. In that cell they and the perfect crystal were last relaxed with four k-points in place of one, which by itself changed their energies by up to 0.02 eV, except that a state with a trapped or a widely spread carrier kept one, and takes that change from a state without it. HSE06 wasn't run in that cell, and its energies at those charges are given the same changes. Any other charge takes the change of the nearest one that was repeated.", "As the Fermi level rises through the gap, the defect's charge goes from 0 to −1, then −2. (0/−1) lies 0.13 eV above the valence-band top and 1.38 eV below the conduction-band bottom. (−1/−2) lies 0.56 eV above the valence-band top and 0.95 eV below the conduction-band bottom. No positive state was found to be stable in the gap (though the crossing (+1/0) lies only 0.11 eV inside the valence band).", "Counting from the valence-band top, the study from r²SCAN+rVV10's energies, in HSE06's gap of 1.50 eV on r²SCAN's structure, has (0/−1) at 0.25 eV; (−1/−2) at 0.68 eV.", "At a charge of 0, with two unpaired electrons and 76% of the atoms' spin on six W and one Ce, it has 6 Se at 2.71 Å, where W had 6 Se at 2.52 Å. At a charge of −1, with one unpaired electron and 68% of the atoms' spin on three W and one Ce, it has 6 Se at 2.72 Å, where W had 6 Se at 2.52 Å. At a charge of −2, it has 6 Se at 2.71 Å, where W had 6 Se at 2.52 Å.", "The defect's own relaxation in HSE06 gained 0.01 eV at +2, 0.01 eV at +1, 0.02 eV at 0, 0.01 eV at −1 and 0.00 eV at −2.", "At a charge of −1 the defect can capture an electron from the conduction-band bottom, which frees 0.95 eV. The atoms then move, by 1.5 amu^½ Å in mass-weighted distance, and give 0.06 eV to phonons, so the emission peaks at 0.89 eV. They relax too little within the cell for the phonons' energy to be told from noise, but by a classical estimate the band is 0.13 eV wide at half its height at 300 K. As it came, that energy is 19 meV, for a Huang–Rhys factor of 3.3, which is only for information. The two states' parabolas cross 3.2 eV up, which is the classical barrier to capture without light. Any error in HSE06's gap passes into these energies. This isn't the light of a transition within Ce's own d or f shells, which wasn't calculated. With so little relaxation the barrier can't be told from noise either. This hybrid's light, as it's calculated here, wasn't checked against measurement.", "Each layer's mean position in its plane was held, since in a supercell one defect can make whole layers slide, as it couldn't in a large crystal. Where Ce has a partly filled d or f shell, its levels are less sure, since its starting structures and spins come from semilocal functionals, and a hybrid too can misplace such a shell. Spin–orbit coupling is left out, though it is strong in the f shell of Ce."], "on DD-RSH-CAM": ["Our DFT code then relaxed the perfect cell and six of the defect's structures in DD-RSH-CAM, on the same lattice but without dispersion forces. The perfect cell's atoms moved by up to 0.01 Å, which gained 0.02 eV, and the defect's structures were given the same moves beforehand. The valence-band top and the gap of 1.51 eV are DD-RSH-CAM's by our DFT code for the crystal's own cell, whose atoms were relaxed likewise, but on a k-mesh and with its symmetry kept. That widened the gap by 0.01 eV. DD-RSH-CAM's share of exact exchange falls from 100% at short range to 8% at long range, which is the inverse of the crystal's electronic permittivity, and is half way between at 0.4 Å. Where a band edge is made of d levels whose shell isn't full, DD-RSH-CAM's gap can be far too wide: by 1 to 3 eV in the monoxides from MnO to NiO (Liu et al., 2020, J. Phys.: Condens. Matter 32, 015502). In our tests it is 0.7 eV too wide in TiO₂, whose shell is empty, and in LiCoO₂, whose cobalt has no moment, it is 6.5 eV where HSE06 gives 4.2.", "At each structure's end our DFT code searched for a lower electronic state, with the net spin free. The atoms were held in that search, so it can miss a state that is lower only once they have moved. At a charge of +2 it found a state 0.09 eV lower, with a net moment of 0.0 μB, which isn't counted, since a carrier is in a band or a wide orbital there, which gains too much by exchange with itself in so small a cell.", "With r²SCAN+rVV10, VASP also relaxed the states that are stable or nearly so in a larger supercell, of 114 atoms whose images lie 14.4 Å apart, and corrected them likewise. That changed their energies by −0.29 eV at +1, −0.20 eV at 0, −0.27 eV at −1 and −0.23 eV at −2. In that cell they and the perfect crystal were last relaxed with four k-points in place of one, which by itself changed their energies by up to 0.02 eV, except that a state with a trapped or a widely spread carrier kept one, and takes that change from a state without it. DD-RSH-CAM wasn't run in that cell, and its energies at those charges are given the same changes. Any other charge takes the change of the nearest one that was repeated.", "As the Fermi level rises through the gap, the defect's charge goes from 0 to −1, then −2. (0/−1) lies 0.15 eV above the valence-band top and 1.36 eV below the conduction-band bottom. (−1/−2) lies 0.57 eV above the valence-band top and 0.94 eV below the conduction-band bottom. No positive state was found to be stable in the gap (though the crossing (+1/0) lies only 0.08 eV inside the valence band).", "Counting from the valence-band top, the study from r²SCAN+rVV10's energies, in HSE06's gap of 1.5 eV, has (0/−1) at 0.25 eV; (−1/−2) at 0.68 eV. That puts (0/−1) 1.26 eV and (−1/−2) 0.83 eV below HSE06's conduction-band bottom.", "At a charge of 0, with two unpaired electrons and 75% of the atoms' spin on six W and one Ce, it has 6 Se at 2.71 Å, where W had 6 Se at 2.52 Å. At a charge of −1, with one unpaired electron and 65% of the atoms' spin on three W and one Ce, it has 6 Se at 2.72 Å, where W had 6 Se at 2.52 Å. At a charge of −2, it has 6 Se at 2.72 Å, where W had 6 Se at 2.52 Å.", "The defect's own relaxation in DD-RSH-CAM gained 0.01 eV at +2, 0.01 eV at +1, 0.02 eV at 0, 0.01 eV at −1 and 0.00 eV at −2.", "At a charge of −1 the defect can capture an electron from the conduction-band bottom, which frees 0.94 eV. The atoms then move, by 1.4 amu^½ Å in mass-weighted distance, and give 0.05 eV to phonons, so the emission peaks at 0.89 eV. They relax too little within the cell for the phonons' energy to be told from noise, but by a classical estimate the band is 0.13 eV wide at half its height at 300 K. As it came, that energy is 19 meV, for a Huang–Rhys factor of 2.9, which is only for information. The two states' parabolas cross 3.6 eV up, which is the classical barrier to capture without light. Any error in DD-RSH-CAM's gap passes into these energies. This isn't the light of a transition within Ce's own d or f shells, which wasn't calculated. With so little relaxation the barrier can't be told from noise either. This hybrid's light, as it's calculated here, wasn't checked against measurement.", "Each layer's mean position in its plane was held, since in a supercell one defect can make whole layers slide, as it couldn't in a large crystal. Where Ce has a partly filled d or f shell, its levels are less sure, since its starting structures and spins come from semilocal functionals, and a hybrid too can misplace such a shell. Spin–orbit coupling is left out, though it is strong in the f shell of Ce."]}, "run_times": ["HSE06 single point, with a search for lower states, in our DFT code (54 atoms): 301 s on 8 vCPUs (AMD EPYC).", "HSE06 relaxation, with a search for lower states, in our DFT code (54 atoms): 198 s on 8 vCPUs (AMD EPYC).", "HSE06 band edges of the host in our DFT code (6 atoms): 7 s on 16 vCPUs (AMD EPYC).", "HSE06 relaxation of the host's own cell in our DFT code (6 atoms): 26 s on 8 vCPUs (Intel Xeon).", "HSE06 band edges of the host in our DFT code (6 atoms): 41 s on 8 vCPUs (Intel Xeon).", "HSE06 relaxation, with a search for lower states, in our DFT code, 6 runs (54 atoms): 19 to 58 s each on one H200.", "DD-RSH-CAM single point, with a search for lower states, in our DFT code (54 atoms): 548 s on 8 vCPUs (AMD EPYC).", "DD-RSH-CAM relaxation, with a search for lower states, in our DFT code (54 atoms): 205 s on 8 vCPUs (AMD EPYC).", "DD-RSH-CAM band edges of the host in our DFT code (6 atoms): 7 s on 16 vCPUs (AMD EPYC).", "DD-RSH-CAM relaxation of the host's own cell in our DFT code (6 atoms): 17 s on 8 vCPUs (Intel Xeon).", "DD-RSH-CAM band edges of the host in our DFT code (6 atoms): 17 s on 8 vCPUs (AMD EPYC).", "DD-RSH-CAM relaxation, with a search for lower states, in our DFT code, 6 runs (54 atoms): 54 to 112 s each on one H200.", "HSE06 single point, with a search for lower states, in our DFT code (54 atoms): 14 s on one H200.", "DD-RSH-CAM single point, with a search for lower states, in our DFT code (54 atoms): 14 s on one H200.", "HSE06 single point of a reference in our DFT code, 2 runs (1 atoms): 14 to 16 s each on 8 vCPUs (AMD EPYC).", "r²SCAN+rVV10 single point, with a search for lower states, in our DFT code, 4 runs (54 atoms): 150 to 840 s each on 8 vCPUs (AMD EPYC, Intel Xeon).", "r²SCAN+rVV10 single point of a reference in our DFT code, 2 runs (1 atoms): 3 to 4 s each on 8 vCPUs (AMD EPYC).", "G₀W₀ of the host in our DFT code (6 atoms): 12 s on 16 vCPUs (AMD EPYC).", "G₀W₀ of a doped supercell in our DFT code (54 atoms): 110 s on 16 vCPUs (AMD EPYC)."]}